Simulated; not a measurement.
{"film": "amorphous In–Ga–Zn oxide (In:Ga:Zn = 5:1:6)", "defect": "one H in an oxygen vacancy", "method": "Plane-wave PAW DFT in VASP 6.6.1, with the potentials In_d, Ga_d_GW, Zn, O and H, at 450 eV, in a periodic amorphous cell of about 72 metal atoms, made self-consistent at the one k-point (¼, ¼, ¼). Each run begins with a rough one in PBEsol, which in a charged cell gives a BRMIX warning, as it starts from neutral atoms. Every run is a single point at a structure that r²SCAN relaxed in our DFT code, in a cell that a learned potential had quenched. A defect's structure is a minimum from a search about one site. It needn't be the lowest there, nor its charge the stable one. The cell has one defect for about 100 O, and a uniform background cancels any charge. Its O are matched to the perfect film's by the least movement, which also names any vacant site, and a distance from the defect is from the nearest of that site and its H. r²SCAN and LAK are meta-GGAs, and HSE06 is a screened hybrid. A shift is a core electron's binding energy, as XPS sees it, less its element's mean in the perfect cell. An initial-state shift has no hole, and is that of the depth of r²SCAN's 1s level, for the metals too. A shift with the hole comes from the cost in total energy of taking an electron from one atom's O 1s, In 3d, Ga 2p or Zn 2p shell and out of the cell, while the valence electrons relax, without spin, and the atoms and the other core electrons are held. That cost less the 1s level's depth is set against its mean over eight O, or two atoms of that metal, drawn at random from the perfect cell, and the difference is added to the initial-state shift. A defect's cell is aligned with the perfect one on the levels of the half of the atoms that lie furthest from the defect. The atoms described are any hydroxyl's O, the nearest metal to any H on metal and, where electrons are trapped, the nearby metal or pair of metals whose spheres gain most s electrons in r²SCAN. Beside an H, those must also match the metals that hold the electrons in our DFT code. If that leaves no O or no metal, the most changed one is added, which is that within 4 Å whose 1s level the defect moves most, up or down. In, Ga and Zn count as bonded to O within 2.65, 2.35 and 2.5 Å, and to H within 2.45, 2.2 and 2.25, and H to O within 1.3.", "film's_making": "The film is modelled by 7 cubic, periodic and stoichiometric cells of 162 atoms, with no surface and no hydrogen of their own. A learned potential cooled each from a melt, at 10 K/ps from 1,900 to 700 K, at no pressure. 1 more of this film's cells was dropped for beginning to crystallise. r²SCAN relaxed the cells to zero pressure, though a cube keeps a shear stress of about 1 GPa, and aged them: it put a vacancy (neutral, and +2) or a proton at each O, or a hydride beside each metal atom, relaxed, undid that and relaxed again, and kept any form that was over 0.04 eV lower with no O–O or metal–metal bond. A wider search can still find lower ones. A sputtered or ALD film isn't made so, and its structure may differ.", "known_errors": "An initial-state shift can have the wrong sign beside a defect: in our first 450 or so defects, r²SCAN's hole added 0.4 to 1.0 eV at a hydroxyl, and took 0.3 to 1.0 eV from a metal with trapped electrons, 0.2 ± 0.1 from a hydride's metal and 0.1 ± 0.2 from an O beside a vacancy. Beside a charged defect that was alone, with no free carriers, the shifts would be roughly 0.2 eV higher for each positive charge and lower for each negative one, which can be 100% of them, and that isn't added. The few drawn atoms leave the zero of the shifts with a hole unsure by about 0.04 eV, or 8% of a shift of 0.5 eV. In five defects' cells, a cutoff of 600 eV or four k-points moved r²SCAN's shifts by at most 0.01 eV, or 2% of their mean size. Between gases, such shifts were within about 5% of those of PySCF with all electrons, though each metal had only two or three gases. No larger cell was tried, and no second code has repeated a film.", "lab_check": "Against hydroxyls' measured O 1s shifts in eight crystalline hydroxides and oxyhydroxides, r²SCAN's were 14% (0.16 eV) off on average, mostly too small, which passes our bar of 25%. LAK's and HSE06's were 12% off. In amorphous InGaZnO₄, ZnGa₂O₄ and ZnAl₂O₄, seven separations of O 1s from a metal's line, less the same in that metal's own oxide, were 92% (0.23 eV) off in r²SCAN, which misses that bar, though the sources themselves scatter by 0.1 to 0.3 eV. The shifts of metal–metal bonds in GaSe and InSe had the right sign and were 33% too small, but are too few for a test. No shift at a vacancy or a hydride was checked.", "series": "XPS shifts: single H atoms in oxygen vacancies in amorphous In–Ga–Zn oxide (In:Ga:Zn = 5:1:6)", "cell": {"name": "cell 4, site 115", "atoms_with_no_defect": "In30 Ga6 Zn36 O90", "side_Å": 12.75, "film's_density_g/cm³": 6.14}, "charge": "−1", "hydrogen_is": "H on metal", "metals_about_the_vacant_site_in_the_perfect_film": "InGaZn2", "atoms_within_4_Å_of_the_defect_or_described_below,_by_their_numbers_in_this_cell,_xyz_in_Å": "the vacant site: 0.00 -0.29 0.37; H 161: 0.00 0.00 0.00; In 0: -0.61 -0.72 -1.59; Zn 65: -1.18 1.23 0.79; Ga 32: 2.11 -0.56 -0.74; Zn 67: -0.73 -1.12 2.40; O 141: -2.25 -0.30 1.60; O 123: 2.26 -1.58 0.82; O 79: 0.35 2.24 1.42; O 98: 2.34 1.23 -0.68; O 72: -0.63 -2.78 -0.72; Zn 55: 0.94 -3.05 0.40; O 111: -0.32 1.16 -2.74; O 148: -2.00 2.23 -0.76; O 91: -0.41 -2.93 1.97; O 151: -2.64 -0.66 -1.51; O 157: 0.61 -0.31 3.46; Zn 53: 1.61 1.62 -2.58; Zn 66: -3.46 -1.18 0.18; O 135: 0.37 -1.90 -3.06; In 12: 1.27 1.64 3.15; O 101: 3.03 0.88 2.21; In 19: 1.34 3.51 0.16; Zn 47: -0.76 3.11 -2.00; O 84: -2.23 2.43 2.25", "about_this_form": ["A wider search in r²SCAN has since found a lower form at this site and charge.", "In r²SCAN this form's highest filled level lies over the conduction edge or within 0.3 eV of it, so in a larger cell the band may take its electrons.", "Its H is bonded as at charge +1, and metals nearby trap the two further electrons. Except in Ga-rich films with no In, such forms nearly always lie over their site's form at +1 in HSE06, even with the Fermi level at the conduction edge."], "atoms": [{"line": "O 1s of atom 141", "is": "the most changed O within 4 Å", "neighbours_(and_how_many_O_each_metal_has)": "Zn at 1.91 Å (3 O), Zn at 1.97 Å (4 O), Zn at 2.03 Å (4 O), Zn at 2.07 Å (4 O)", "from_the_defect_Å": 2.57, "in_the_perfect_film": "Zn at 1.91 Å (4 O), Zn at 1.93 Å (4 O), Zn at 1.99 Å (4 O), Zn at 2.11 Å (5 O)", "moved_from_there_Å": 0.16, "initial-state_shift_in_r²SCAN_eV": 0.52, "of_which_the_change_from_the_perfect_film_eV": 0.69, "shift_with_the_hole_eV": {"r²SCAN": 0.55, "LAK": 0.54, "HSE06": 0.53}}, {"line": "In 3d of atom 0", "is": "the nearest metal to an H on metal", "neighbours": "O at 2.03, 2.13, 2.22 and 2.24 Å; H at 1.85 Å; nearest metal Ga at 2.85 Å", "from_the_defect_Å": 1.85, "in_the_perfect_film": "O at 2.04, 2.09, 2.09, 2.18 and 2.20 Å; nearest metal Zn at 3.16 Å", "moved_from_there_Å": 0.11, "initial-state_shift_in_r²SCAN_eV": 0.11, "of_which_the_change_from_the_perfect_film_eV": 0.46, "shift_with_the_hole_eV": {"r²SCAN": -0.17, "LAK": -0.22, "HSE06": -0.18}}, {"line": "Ga 2p of atom 32", "is": "a metal with a share of the trapped electrons", "neighbours": "O at 1.81 and 1.87 Å; nearest metal In at 2.80 Å", "from_the_defect_Å": 2.3, "in_the_perfect_film": "O at 1.81, 1.85, 1.93, 1.95 and 2.09 Å; nearest metal In at 3.02 Å", "moved_from_there_Å": 1.73, "s_electrons_gained_in_r²SCAN": 0.23, "initial-state_shift_in_r²SCAN_eV": 0.48, "of_which_the_change_from_the_perfect_film_eV": 0.68, "shift_with_the_hole_eV": {"r²SCAN": -0.2, "LAK": -0.23, "HSE06": -0.19}}], "other_atoms_within_4_Å": {"columns": "the atom (and its neighbours), its distance from the defect in Å, its initial-state shift in r²SCAN, and the change in that from the perfect film, in eV", "rows": ["Zn 65 (4 O and 1 H, was 5 O) 1.87 0.50 0.49", "Zn 67 (3 O, was 4 O) 2.31 0.66 0.80", "O 123 (In2GaZn) 2.64 0.35 0.29", "O 79 (In2Zn, was In2GaZn) 2.67 -0.33 -0.42", "O 98 (In2GaZn, was InGaZn) 2.73 -0.10 0.10", "O 72 (In2Zn2) 2.78 -0.45 -0.11", "Zn 55 (4 O) 2.91 0.23 0.10", "O 111 (InZn3) 2.99 -0.12 0.04", "O 148 (InZn3) 3.09 0.10 0.05", "O 91 (InZn3) 3.11 0.06 0.08", "O 151 (In2Zn) 3.11 -0.49 0.19", "O 157 (In2Zn) 3.16 0.10 0.26", "Zn 53 (4 O) 3.44 0.02 0.14", "Zn 66 (4 O) 3.58 -0.04 0.28", "O 135 (In2Zn2, was In2Zn) 3.62 0.02 0.10", "In 12 (5 O) 3.62 -0.41 -0.38", "O 101 (In4, was In3Ga) 3.74 -0.43 -0.52", "In 19 (6 O, was 5 O) 3.76 -0.16 0.00", "Zn 47 (5 O) 3.77 0.25 0.14", "O 84 (GaZn3) 3.99 0.03 -0.25"]}, "initial-state_shifts_in_r²SCAN_of_the_cell's_89_O": {"mean_change_from_the_perfect_film_of_the_13_within_4_Å_eV": 0.04, "greatest_eV": {"here": 0.95, "at_the_same_sites_in_the_perfect_film": 1.01}, "number_over_+0.8_eV": {"here": 1, "at_the_same_sites_in_the_perfect_film": 1}}, "rough_addition_to_the_shifts_beside_the_defect_if_it_were_alone,_with_no_background_or_free_carriers,_as_a_point_charge_in_the_film's_calculated_static_permittivity_eV": -0.19, "mean_seconds_for_one_hole_on_16_vCPUs,_with_the_last_two_starting_from_r²SCAN's_orbitals": {"the start in PBEsol": 332, "r²SCAN": 500, "LAK": 663, "HSE06": 3176}, "run_times": ["r²SCAN ground state, with core levels and field gradients, in VASP, 2 runs (162 atoms): 558 to 940 s each on 16 vCPUs (AMD EPYC).", "single points with a core hole in r²SCAN, then LAK, then HSE06, in VASP, 3 runs (162 atoms): 3,654 to 5,570 s each on 16 vCPUs (AMD EPYC).", "LAK ground state, with core levels and field gradients, in VASP (162 atoms): 821 s on 16 vCPUs (AMD EPYC).", "HSE06 ground state, with core levels and field gradients, in VASP (162 atoms): 3,453 s on 16 vCPUs (Intel Xeon)."]}